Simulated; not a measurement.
{"title": "Selective deposition: Ru(tmm)(CO)₃ [tricarbonyl(trimethylenemethane)ruthenium] on a layer of the inhibitor aniline on bare Cu(110)", "layer": {"each_molecule_binds_by": "aniline → C₆H₆N* + ½ H₂", "molecules_in_the_full_cell": 4, "molecules_per_nm2": 3.7, "note": "The layer is taken as given here, whether or not it would form and last at a process's temperature."}, "notation": "A star marks what is bound to the surface, and an inhibitor's group is written as its formula in square brackets.", "series": [{"series": "Selective deposition: Ru(tmm)(CO)₃ [tricarbonyl(trimethylenemethane)ruthenium] on a layer of aniline on each surface", "what_changes": "the surface"}, {"series": "Selective deposition: each precursor on a layer of aniline on bare Cu(110)", "what_changes": "the precursor"}, {"series": "Selective deposition: Ru(tmm)(CO)₃ [tricarbonyl(trimethylenemethane)ruthenium] on a layer of each inhibitor on bare Cu(110)", "what_changes": "the inhibitor"}], "method": {"slab": "The slab was cut from the bulk crystal, with 6 atomic layers. The lowest 2 are held at the bulk's places. Learned potentials proposed the layer's packing. For this record DFT relaxed all but the 24 held atoms of the slab's 124 (Cu₇₂C₂₄H₂₄N₄), in a periodic cell of 10.07 by 10.68 Å at 90° (1.08 nm²) that is 27.5 Å high. Those atoms and that height are the full layer's.", "dft": "Plane-wave PAW DFT, with a cutoff of 540 eV (around which the plane waves fade out), a 2×2 mesh of k-points shifted from Γ by 0.5 and 0.5 of a step, Gaussian smearing of 0.2 eV and a dipole correction. Each gas is one molecule in a box, at the same cutoff. Structures were converged on r²SCAN+rVV10's own forces, to 0.05 eV/Å, or at worst 0.1, unless a doubt says otherwise, by our optimiser, in which a learned potential only chooses the next point. Each energy is then a single point with a search for lower electronic states, magnetic ones included. The values in optB88-vdW and rev-vdW-DF2 are such single points on r²SCAN+rVV10's structures, and not those methods' own minima or saddles.", "search": "The structures were proposed by the potential PET-MAD (PET-MAD-S 1.6, learned from r²SCAN without spin), with D3(BJ) added. For binding, the whole precursor was dropped on the layer from up to 32 starts, and the lowest were briefly annealed with the layer. A reaction's own start counts as bound too, unless the potential's way in to it has a hump that would hinder it. A lower start behind such a hump is noted, or listed as a reaction if it binds by over 1.8 eV. Each search's energies count from the lowest, in DFT, of a few forms of the layer alone, among them any lower one that it had itself made. These reactions were searched, unless a note says otherwise: the sort that is fastest on the clean face and up to two others, at the roomiest places that the layer leaves, and the likeliest of a few sorts of attack on the inhibitor. For each, the precursor was lowered into the layer from up to 32 starts, held with its bonds half made, and annealed. The lowest structures were climbed to saddles, or scanned along those bonds. Where the top was low, the precursor was also drawn back out by stages, to look for a higher point on its way in. DFT then converged the best path's top and its products, but didn't follow the path between them. A saddle has a negative curvature in DFT along the reacting bonds, and may have soft unstable motions besides. Where none was reached, the top is a structure that springs held, without the springs' energy, which can lie above or below the true saddle. Where the way in has a top too, the values are for the one whose free energy at 500 K is estimated to be higher, and each rate takes whichever is higher by its own method and temperature. A second learned potential also annealed some of the best structures, and its structure is used where DFT found that clearly lower. A lower pose or path, or another reaction altogether, may exist.", "warnings": "The optimiser's points go through the program's interface for dynamics, which can warn of a trajectory's energy whenever the search jumps to an unrelated structure. A real change of electronic state at a given structure shows against its single point, and is then listed as a doubt.", "states": "All of these are r²SCAN+rVV10's, unless a key names another method. An atom's number is its place in the cell, and a bonded neighbour is any atom within about 1.3 times the sum of the covalent radii, which at a saddle can be a mere contact. Energies count from the surface before the step, with any arriving gas far away. Atoms' moments are Hirshfeld's. The dipole is the whole cell's, and is positive where its positive end is on top. The room above a site is the mean distance to the inhibitors' nearest heavy atom from points 1.5, 3 and 4.5 Å above it, each counted up to 6 Å. Positions are those of the precursor and the atoms that hold it, with the vacuum along +z.", "rates": "Rates are by transition-state theory, from each named method's energies on r²SCAN+rVV10's structures, with a value for each temperature. The spread is the range of the methods' logarithms. rev-vdW-DF2 and optB88-vdW are close kin, so their agreement shows little. Gases are ideal, with their translation, rigid rotation, symmetry number and spin. Estimated vibrations come from a rule of ours, which turns a gas's rigid motions into soft vibrations and is fitted to calculated ones, so their prefactors are only typical ones. On 919 calculated states, most of them outside that fit, it misses the free energy's thermal part by 12% on average (about 13-fold in a rate at 280 °C), and by far more with bulky ligands, so it's shifted to match a like calculated state where there is one. For a bulky precursor that is bonded or reacting on an insulator's layer, that shift instead comes from fits of ours to how tightly its structure is held, made on about 4,000 calculated states. With each face left out in turn, they miss those states' thermal part by 5% on average (about threefold in a rate at 250 °C). They're less sure in the most crowded states, and at a top that is no saddle. On a conductor's layer the same fits are used, and are less sure, since they were made on insulators. They're corrected there by half of their mean miss on the clean face, for that precursor or else for others. Every site is taken to cover 0.2 nm², to match the calculated one, to ignore its neighbours and to trap each molecule that strikes it while it's empty. Desorption follows from that by detailed balance. “At once” marks a constant over kT/h, about 10¹³ s⁻¹, where this theory fails and no spread is given. A reaction's rate is how fast an unreacted site is converted for good, if that were its only reaction. A product can fall back until its by-product leaves, or until a further step uses it up, which is assumed to take a second. Only the time that a site spends unreacted is counted, so a rate can exceed that step's. The rate includes the wait for a molecule, so it can't exceed the collisions, and methods that all reach that limit may still differ on the barrier. Tunnelling, other conformers and a weakly bound molecule's free gliding are left out, so the spread isn't the whole error. These are single steps on an ideal face, and not rates of growth."}, "known_errors": ["This method's transition states missed our check against measurements: r²SCAN+rVV10 put 18 of 19, mostly of small molecules on silicon and metals, lower against the gas than experiments do, and was off by 0.38 eV on average (76% of their mean size, or 3.7 decades in a rate at 250 °C), and rev-vdW-DF2 by 0.30 eV (59%). A second check judged r²SCAN+rVV10's mean errors by pass marks that we fixed beforehand. Its measurements are mostly of small molecules, and its desorptions mostly of weakly bound ones, near 200 K. The 55 free-energy barriers to desorption from metals were 22% off, mostly too high, which passes, but is no better than guessing one value for all (rev-vdW-DF2 was 30% off, mostly too low, and misses). Without Au and Ag r²SCAN+rVV10's error is 32%, which would miss. The 31 on bare oxides and graphite were 18% off, which passes (rev-vdW-DF2 was 29% off, and misses). The 20 prefactors of desorption were 1.5 decades off, mostly too high, which only just passes, but is no better than guessing one value for all. The 16 free-energy barriers to a first reaction on metals were 26% off, mostly too low, which misses (rev-vdW-DF2 was 26% off, mostly too low, and misses). The 14 free-energy barriers to a layer's decomposition on metals were 51% off, mostly too high, which misses, and is no better than guessing one value for all (rev-vdW-DF2 was 50% off, and misses). The worst was four times too high, in a perfect layer that left its fragments no free site, and 3 more layers gave no value. The 10 chances that a precursor reacts at a collision were 4.2 decades off, too high in 8, which misses, and is no better than guessing one value for all (rev-vdW-DF2 was 4.0 decades off, too high in 8, and misses). About half of those references are our estimates from the dose that saturates a face, whereas the calculation is for its best site. The 12 chances that H₂ or CH₄ reacts at a collision with a metal were 1.6 decades off, too high in 12, which passes (rev-vdW-DF2 was 1.0 decades off, too high in 10, and passes). The 43 full layers' densities were 27% off, which misses. On metals the outcome was right for 42 of 43 molecules that react on heating, and 18 of 27 that leave whole, which misses. Another 5 of its slowest cases hadn't ended. No rate was checked for a precursor of Mo, Ru or Hf, on a native oxide, or for any precursor on a layer.", "The layer is one packing in a small periodic cell, on an ideal slab, and a missing molecule repeats in every cell. A real layer has a range of gaps, and boundaries and dirt, and can spread aside to make room. A co-reactant can also change it, as by hydrolysing a silane's remaining ligands. So these numbers don't say whether a real film grows. No barrier in a layer has been checked against a measurement.", "Forty cases on layers were searched again, from another seed and with twice the effort. In r²SCAN+rVV10, 76 bound states moved by 0.06 eV on average (5% of the binding), and three were lower by 0.2 to 0.9 eV. 126 reactions' tops moved by 0.15 eV (13% of their mean distance from the gas's level): 12 were lower by 0.2 to 1.3 eV, and 14 higher by 0.2 to 1.0. So the fastest rate at 250 °C moved over a hundredfold on 17 of 75 faces. Both searches share their potentials and their rules for sites, and can miss the same path.", "Outside the rates, energies are electronic ones, extrapolated to no smearing, with no zero-point, thermal or entropy terms and no spin–orbit coupling. They hold for this slab and coverage, and the slab's size wasn't varied for this case.", "These are calculated steps on ideal slabs, and no forecast of whether or where a film grows, even where the methods agree. A rule that we built on such steps called 22 of 50 published cases of selective deposition rightly (44%), where always saying “no selectivity” gets 25."], "on_the_full_layer": {"the_layer_alone": {"room_above_the_roomiest_site_Å": 2.2, "work_function_eV": 3.71, "dipole_e_Å": 0.35}, "binding": {"value": {"quantity": "adsorption energy of the whole precursor, which is negative where it binds", "eV": {"r²SCAN+rVV10": -0.65, "optB88-vdW": -0.76, "rev-vdW-DF2": -0.52}, "agreement": "The slab's 3 methods with dispersion agree on the sign, and span 0.24 eV, or 37% of r²SCAN+rVV10's value."}, "held_by": "no bond or hydrogen bond, going by distances", "shortest_distances_Å": {"its H to an inhibitor's C": 2.67}, "height_of_its_Ru_above_the_undisturbed_layer's_highest_heavy_atom_Å": 1.5, "bader_charge_of_the_bound_molecule_e": -0.04}, "reactions": [{"sort": "scission of its Ru–tmm bond", "equation": "Ru(tmm)(CO)₃ → Ru(CO)₃* + tmm*"}, {"sort": "scission of its Ru–CO bond", "equation": "Ru(tmm)(CO)₃ → Ru(tmm)(CO)₂* + CO*"}], "not_searched": ["No attack on the inhibitor was searched, since none of the usual sorts suits it and this precursor.", "The clean face's reaction Ru(tmm)(CO)₃ → C₇H₅O₃Ru* + H*, by C–H scission wasn't searched here."], "rates": {"celsius": [150, 250, 350], "gas_pressure_Pa": 10, "log10_collisions_with_a_site_per_second": [4.2, 4.2, 4.1], "the_whole_molecule": {"vibrations": "estimated", "entropy_of_adsorption_J_per_mol_K_at_250_C_and_1_bar": -184, "desorption": {"log10_prefactor_per_second_at_250_C": 17.6, "arrhenius_activation_energy_eV_at_250_C": {"r²SCAN+rVV10": 0.54, "optB88-vdW": 0.65}, "log10_rate_constant_per_second": {"r²SCAN+rVV10": [11.1, 12.4, "at once"], "rev-vdW-DF2": [12.7, "at once", "at once"], "optB88-vdW": [9.8, 11.3, 12.3], "spread": [2.9, null, null]}}, "log10_share_of_sites_taken_if_it_did_not_react": {"r²SCAN+rVV10": [-6.9, -8.2, -9.1], "rev-vdW-DF2": [-8.5, -9.5, -10.1], "optB88-vdW": [-5.6, -7.2, -8.2], "spread": [2.9, 2.3, 1.9]}}, "reactions": [{"equation": "Ru(tmm)(CO)₃ → Ru(CO)₃* + tmm*"}, {"equation": "Ru(tmm)(CO)₃ → Ru(tmm)(CO)₂* + CO*"}]}}, "on_the_layer_with_one_molecule_missing": {"the_layer_alone": {"room_above_the_roomiest_site_Å": 3.6, "work_function_eV": 3.67, "dipole_e_Å": 0.4}, "binding": {"value": {"quantity": "adsorption energy of the whole precursor, which is negative where it binds", "eV": {"r²SCAN+rVV10": -0.8, "optB88-vdW": -0.85, "rev-vdW-DF2": -0.55}, "agreement": "The slab's 3 methods with dispersion agree on the sign, and span 0.30 eV, or 37% of r²SCAN+rVV10's value."}, "held_by": "no bond or hydrogen bond, going by distances", "shortest_distances_Å": {"its O to the face's Cu": 2.32}, "height_of_its_Ru_above_the_undisturbed_layer's_highest_heavy_atom_Å": -0.2, "bader_charge_of_the_bound_molecule_e": -0.07}, "reactions": [{"sort": "scission of its Ru–tmm bond", "equation": "Ru(tmm)(CO)₃ → Ru(CO)₃* + tmm*", "outcome": "Its products didn't keep their bonds as DFT relaxed them."}, {"sort": "scission of its Ru–CO bond", "equation": "Ru(tmm)(CO)₃ → Ru(tmm)(CO)₂* + CO*"}], "not_searched": ["No attack on the inhibitor was searched, since none of the usual sorts suits it and this precursor.", "The clean face's reaction Ru(tmm)(CO)₃ → C₇H₅O₃Ru* + H*, by C–H scission wasn't searched here."], "rates": {"celsius": [150, 250, 350], "gas_pressure_Pa": 10, "log10_collisions_with_a_site_per_second": [4.2, 4.2, 4.1], "the_whole_molecule": {"vibrations": "estimated", "entropy_of_adsorption_J_per_mol_K_at_250_C_and_1_bar": -184, "desorption": {"log10_prefactor_per_second_at_250_C": 17.6, "arrhenius_activation_energy_eV_at_250_C": {"r²SCAN+rVV10": 0.69, "optB88-vdW": 0.74}, "log10_rate_constant_per_second": {"r²SCAN+rVV10": [9.3, 10.9, 12.0], "rev-vdW-DF2": [12.3, "at once", "at once"], "optB88-vdW": [8.7, 10.4, 11.5], "spread": [3.6, null, null]}}, "log10_share_of_sites_taken_if_it_did_not_react": {"r²SCAN+rVV10": [-5.1, -6.7, -7.8], "rev-vdW-DF2": [-8.1, -9.2, -9.9], "optB88-vdW": [-4.5, -6.2, -7.4], "spread": [3.6, 3.0, 2.5]}}, "reactions": [{"equation": "Ru(tmm)(CO)₃ → Ru(tmm)(CO)₂* + CO*"}]}}, "run_times": ["annealing of the layer with the learned potential PET-MAD and D3(BJ), 2 runs (111 to 124 atoms): 396 to 712 s each on 16 vCPUs (AMD EPYC).", "search for the precursor's poses on the layer with the learned potential PET-MAD and D3(BJ), 2 runs (128 to 141 atoms): 701 to 758 s each on 16 vCPUs (AMD EPYC, Intel Xeon).", "search for the precursor's reaction in the layer with the learned potential PET-MAD and D3(BJ), 4 runs (128 to 141 atoms): 1,974 to 3,724 s each on 16 vCPUs (AMD EPYC, Intel Xeon).", "r²SCAN+rVV10 relaxation of a molecule in the DFT code, with the learned potential PET-MAD choosing the steps (17 atoms): 42 s on 8 vCPUs (AMD EPYC).", "r²SCAN+rVV10 single point of a molecule in the DFT code, with a search for lower electronic states (17 atoms): 45 s on 8 vCPUs (AMD EPYC).", "r²SCAN+rVV10 relaxation, with the learned potential PET-MAD choosing the steps, 15 runs (111 to 141 atoms): 71 to 656 s each on 16 vCPUs (AMD EPYC, Intel Xeon).", "anneals by molecular dynamics, and relaxations with a learned potential, and not DFT, 6 runs (128 to 141 atoms): 118 to 185 s each on one shared H100.", "r²SCAN+rVV10 single point, with a search for lower electronic states, 12 runs (111 to 141 atoms): 601 to 2,895 s each on 16 vCPUs (AMD EPYC, Intel Xeon).", "r²SCAN+rVV10 held relaxation, with the learned potential PET-MAD choosing the steps, 2 runs (128 to 141 atoms): 409 to 1,046 s each on 16 vCPUs (Intel Xeon).", "r²SCAN+rVV10 search for a saddle in the DFT code, with the learned potential PET-MAD choosing the steps, 5 runs (128 to 141 atoms): 257 to 4,648 s each on 16 vCPUs (AMD EPYC, Intel Xeon).", "rev-vdW-DF2 single point, with a search for lower electronic states, 11 runs (111 to 141 atoms): 313 to 1,134 s each on 16 vCPUs (AMD EPYC, Intel Xeon).", "optB88-vdW single point, with a search for lower electronic states, 11 runs (111 to 141 atoms): 304 to 1,343 s each on 16 vCPUs (AMD EPYC, Intel Xeon).", "rev-vdW-DF2 single point of a molecule in the DFT code, with a search for lower electronic states (17 atoms): 36 s on 8 vCPUs (AMD EPYC).", "optB88-vdW single point of a molecule in the DFT code, with a search for lower electronic states (17 atoms): 38 s on 8 vCPUs (AMD EPYC)."]}